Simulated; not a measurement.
{"formula": "C14H12BrNO", "space_group": "P-1", "property": "band gap under pressure", "method": {"name": "r²SCAN+rVV10, from cells of slightly less and more volume with the shape and atoms relaxed, at 0 K", "program": "dft", "known_error": "In our tests of r²SCAN on nine mostly stiff crystals without moments, the gap's dE/d ln V was on average 1.0 eV from the measured one and its dE/dP 7 meV per GPa, though a soft crystal's error per GPa can be many times that."}, "notes": ["Its molecules, chains or layers are only weakly bound to one another, so the modulus, and any slope per GPa, is rough.", "The remaining notes are on the crystal's structure and ground state.", "In a crystal of molecules, the gap in r²SCAN+rVV10 was typically 35 to 45% narrower than by G₀W₀ in our tests."], "caution": "Some of these results are doubtful; see the notes after them.", "values": {"gap_slope_with_pressure_meV_per_GPa": -54.7, "gap_slope_with_log_volume_eV": 0.66, "least_direct_gap_slope_with_log_volume_eV": 0.66, "hydrostatic_bulk_modulus_GPa": 12.1}, "structure": {"cell": {"a": 5.601, "b": 7.244, "c": 14.146, "alpha": 99.37, "beta": 91.84, "gamma": 95.56}, "sites": [["C", "2i", 0.0021, 0.266, 0.0785], ["C", "2i", 0.0292, 0.7936, 0.3028], ["C", "2i", 0.0302, 0.7164, 0.7493], ["C", "2i", 0.0549, 0.2581, 0.9061], ["C", "2i", 0.0764, 0.8104, 0.4008], ["C", "2i", 0.101, 0.3171, 0.1731], ["C", "2i", 0.0999, 0.2511, 0.5409], ["C", "2i", 0.1963, 0.2848, 0.7379], ["C", "2i", 0.2357, 0.8195, 0.9351], ["C", "2i", 0.2533, 0.3099, 0.8422], ["C", "2i", 0.2636, 0.8032, 0.7647], ["C", "2i", 0.3248, 0.3283, 0.581], ["C", "2i", 0.3664, 0.855, 0.8568], ["C", "2i", 0.3727, 0.3443, 0.6788], ["H", "2i", -0.002, 0.1067, 0.8843], ["H", "2i", 0.0486, 0.3277, 0.3226], ["H", "2i", 0.1015, 0.6681, 0.1083], ["H", "2i", 0.0607, 0.2365, 0.4644], ["H", "2i", 0.169, 0.842, 0.2588], ["H", "2i", 0.2509, 0.8717, 0.4323], ["H", "2i", 0.2827, 0.3858, 0.1841], ["H", "2i", 0.306, 0.3692, 0.0179], ["H", "2i", 0.321, 0.8562, 1.0064], ["H", "2i", 0.4632, 0.375, 0.5359], ["H", "2i", 0.4526, 0.5968, 0.2894], ["H", "2i", 0.4506, 0.0795, 0.132], ["O", "2i", 0.4538, 0.3717, 0.8772], ["N", "2i", 0.139, 0.3009, 0.0042], ["Br", "2i", 0.4435, 0.8462, 0.657]], "relaxed_in": "r²SCAN+rVV10", "starting_structure": "a measured one from the Crystallography Open Database"}, "ground_state": {"method": "r²SCAN+rVV10", "program": "dft", "energy_above_hull_meV_per_atom": 232, "band_gap_eV": 2.01, "magnetic_order": "none"}, "notes_on_the_results": {"notes": ["With 2% less and more volume (steps of 0.02 in ln V), and the shape and atoms relaxed, the pressure changes by +0.26 and −0.22 GPa, which is a bulk modulus of 12.1 GPa. Each 1% of volume changes a by 0.32%, b by 0.50% and c by 0.20%, and the angles too.", "The r²SCAN+rVV10 gap changes by −14 meV when squeezed and by +12 meV when stretched, so dE/d ln V is 0.66 eV and dE/dP is −54.7 meV per GPa.", "The gap stays direct, so the least direct gap has nearly the same slope.", "A slope of under 1 eV in the volume is within the method's error, so even its sign is unsure.", "The remaining notes are on the crystal's structure and ground state.", "Its volume ends 7% smaller than in the measured structure from which it began. The calculation leaves out thermal and zero-point expansion."]}, "run_times": {"this_property": ["r²SCAN+rVV10 relaxation in a fixed cell, 11 runs (58 atoms, 80 k-points): from 37 s (1 step) to 3.3 min (10 steps) on 16 vCPUs (Intel Xeon), summing to 19 min.", "r²SCAN+rVV10 single point with band energies, 3 runs (58 atoms, 24 k-points, bands at 56 k-points): 23 s each on 16 vCPUs (Intel Xeon), summing to 69 s.", "Together these used 5.4 vCPU-hours."]}}